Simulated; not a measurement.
{"formula": "NbMn3", "space_group": "R-3m", "property": "magnetic moments under pressure", "method": {"name": "r²SCAN, from cells of slightly less and more volume with the shape and atoms relaxed, at 0 K", "program": "dft", "known_error": "In our tests of r²SCAN on three strongly magnetic metals, the net moment's fall with pressure was within 12% of the measured one in two of them, but three times too small in YFe₂, and in 29 crystals whose d ln m/d ln V was 1 or more, another meta-GGA found no magnetic order in half, and typically differed by a factor of two in the rest."}, "notes": ["r²SCAN can give V, Cr or Mn moments that are too large, or that the real metal lacks, and may then make it far too soft. In one test, on ten metals in which a third or more of the atoms were of those elements and had at least 1 μB, three bulk moduli were 24 to 43% below the measured ones, and the rest within 18%.", "The remaining notes are on the crystal's structure and ground state.", "r²SCAN can give a metal moments that are too large, or that the real one lacks, and can choose the wrong order.", "r²SCAN's large moments on Mn made several metals' volumes over 5% too large in our tests."], "caution": "Some of these results are doubtful; see the notes after them.", "structure": {"cell": {"a": 5.001, "c": 24.087}, "sites": [["Nb", "3a", 0, 0, 0], ["Nb", "6c", 0, 0, 0.1409], ["Mn", "3b", 0, 0, 0.5], ["Mn", "6c", 0, 0, 0.3366], ["Mn", "18h", 0.1617, 0.8383, 0.2479]], "relaxed_in": "r²SCAN", "starting_structure": "a calculated one from the Alexandria database"}, "values": {"log_moment_slope_with_log_volume": 1.81, "hydrostatic_bulk_modulus_GPa": 81.2}, "ground_state": {"method": "r²SCAN", "program": "dft", "energy_above_hull_meV_per_atom": 122, "magnetic_order": "antiferromagnetic"}, "notes_on_the_results": {"notes": ["With 2% less and more volume (steps of 0.02 in ln V), and the shape and atoms relaxed, in the same magnetic order, the pressure changes by +1.60 and −1.65 GPa, which is a bulk modulus of 81.2 GPa. Each 1% of volume changes a by 0.36% and c by 0.29%.", "The integral of the spin density's size, which is 2.46 μB per atom, changes by −3.85% when squeezed and by +3.39% when stretched, so d ln m/d ln V is 1.81.", "Its elastic constants give a hydrostatic bulk modulus of 86.4 GPa instead, so the modulus and any slopes are rough.", "The remaining notes are on the crystal's structure and ground state.", "Another structure of this formula, one built by analogy with a form of NbNi₃, in space group Pmmn, lies 21 meV per atom below the crystal.", "In its magnetic order, a distortion strains the crystal by up to 1.5% and shifts atoms by up to 0.09 Å, which is averaged out in the structure that is given."]}, "run_times": {"this_property": ["r²SCAN relaxation in a fixed cell, 9 runs (24 atoms, 270 k-points, spin-polarised): from 85 s (4 steps) to 7.6 min (6 steps) on 16 vCPUs, summing to 46 min."]}}